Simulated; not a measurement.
{"formula": "Na2Sc2NpS6", "space_group": "C2/m", "property": "refractive index and optical absorption", "method": {"name": "r²SCAN by independent particles, moved to HSE06's gap, without excitons, local fields, phonons or spin–orbit coupling", "program": "dft", "known_error": "We have no test on magnets, and in our tests on 54 other crystals with direct gaps over 1.2 eV, it missed the refractive index measured below the gap by 3% on average."}, "notes": ["Spin–orbit coupling, which is left out, splits a partly filled f shell, and may change the gap and this spectrum markedly.", "The onsets share the error of HSE06's gap. We have no test on such magnets, and in our tests on four magnetic dioxides of actinides HSE06 missed the measured gap by 0.3 eV on average.", "The remaining notes are on the crystal's structure and ground state.", "A partly filled 5f shell has several states in r²SCAN, and a calculation can end in one that is up to 0.1 eV per atom above the lowest, with another gap and another ranking of the magnetic orders.", "The ground state's moments on neptunium are the spins alone, without the orbital moments that spin–orbit coupling brings. The real moments on neptunium, and their order, may be quite different, or they may vanish.", "r²SCAN puts the filled 5f levels of neptunium too high and the empty ones too low, so the real gap may be much wider than r²SCAN's.", "With spin–orbit coupling a gap in r²SCAN is usually too narrow, so it needn't be nearer the real one than the gap without.", "r²SCAN can choose the wrong magnetic order, or give one to a crystal that really has none."], "caution": "Some of these results are doubtful; see the notes after them.", "structure": {"cell": {"a": 6.606, "b": 11.509, "c": 7.016, "beta": 108.36}, "sites": [["Na", "4g", 0, 0.1667, 0], ["Sc", "4h", 0, 0.3335, 0.5], ["Np", "2c", 0, 0, 0.5], ["S", "4i", 0.2692, 0, 0.2838], ["S", "8j", 0.2408, 0.1727, 0.7152]], "relaxed_in": "r²SCAN", "starting_structure": "a calculated one from the Alexandria database"}, "values": {"refractive_index_at_long_wavelengths": 2.25, "electronic_permittivity": 5.05, "refractive_index_at_589_nm": 2.36, "refractive_index_at_589_nm_by_polarisation": {"perpendicular to the ab plane": 2.18, "along a": 2.44, "along b": 2.44}, "birefringence_at_long_wavelengths": 0.214, "birefringence_at_589_nm": 0.264, "abbe_number": 15, "onset_of_direct_absorption_at_1_per_μm_eV": 3.14, "onset_above_band_gap_eV": 0.23, "onset_of_direct_absorption_at_10_per_μm_eV": 3.74, "direct_absorption_at_589_nm_per_μm": 0, "efficiency_of_an_ideal_solar_cell_0.5_μm_thick_by_direct_absorption_percent": 3.0}, "ground_state": {"method": "r²SCAN", "program": "dft", "energy_above_hull_meV_per_atom": 19, "magnetic_order": "antiferromagnetic"}, "notes_on_the_results": {"notes": ["Every transition is moved up by 1.52 eV, which makes the least direct gap 2.98 eV, as in HSE06. The band gap in HSE06 is 2.91 eV, and without phonons nothing is absorbed between the two.", "The transition across r²SCAN's least direct gap is forbidden or nearly so: its Kane energy 2|p|²/m is under 0.01 eV. The first transition at that point whose mean Kane energy is 1 eV or more lies 1.67 eV higher.", "Some polarisation reaches 1 per μm at 3.00 eV, and at 3.20 eV all of them do, a spread of 0.20 eV. The first polarisation lies along b and the last nearly perpendicular to the ab plane, 90° apart. In between, the strongest absorption falls back to 1.5 per μm, at 3.11 eV.", "Up to 10 eV, the mean ε₂, smoothed by 0.1 eV, has peaks of 8.1 at 5.1 eV and 6.3 at 7.0 eV.", "Sunlight (AM1.5G) offers 2.4 mA/cm² above the band gap of 2.91 eV, of which a film 500 nm thick on a mirror, with no reflection at its front, absorbs 1.3 by direct transitions. With only the radiative loss of a perfect absorber with that gap, a film's efficiency would be 3.0%. That is as uncertain as the absorption near the edge.", "The shift exceeds the gap that it corrects, so the strength of the absorption near the edge is uncertain. Where that absorption is strong, the index is uncertain too, even at long wavelengths. In a magnet one shift for all transitions is crude, and those within an ion's own shell, which colour many such crystals, are missing. With Np, spin–orbit coupling could lower the edge by anything from almost nothing to about 1.2 eV, and no value from this spectrum is corrected for that. If p, d or f levels of Np form a band edge, spin–orbit coupling mixes them, which can brighten a weak or forbidden transition, though not one that parity forbids, and can shrink the spread between polarisations. r²SCAN misplaces the f levels of Np, so the transitions from or to them are unreliable."]}, "run_times": {"this_property": ["HSE06 single point with band energies (22 atoms, 18 k-points, bands at 5 k-points, spin-polarised): 16 min on 16 vCPUs (Intel Xeon).", "HSE06 single point with band energies (22 atoms, 18 k-points, bands at 5 k-points, spin-polarised): 7.4 min on 32 vCPUs (Intel Xeon).", "PBEsol+U single point, 2 runs (22 atoms, 9 k-points, spin-polarised): 23 to 35 s each on 4 vCPUs (Intel Xeon).", "PBEsol+U single point (22 atoms, 9 k-points, spin-polarised): 63 s on 16 vCPUs (Intel Xeon).", "PBEsol+U search for the lowest filling of the orbitals (22 atoms, 9 k-points, spin-polarised, light settings): 2.1 min on 4 vCPUs (Intel Xeon).", "r²SCAN single point with independent-particle optics, 2 runs (22 atoms, 96 k-points, spin-polarised): 2.1 min (1 k-point for the optics, 76 empty bands) and 46 min (138 empty bands, k·p interpolation between the k-points) on 16 vCPUs (Intel Xeon).", "Together these used 21 vCPU-hours."]}}